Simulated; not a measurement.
{"formula": "BaHfSe3", "space_group": "P-1", "property": "lattice thermal conductivity", "of": {"temperature_K": 300}, "method": {"name": "the phonons' Boltzmann equation by relaxation times, with three-phonon and isotope scattering, and wave-like tunnelling between branches, on forces from r²SCAN+rVV10", "program": "The DFT code and phono3py 4.13, with our own scripts for the force constants", "known_error": "In our tests near 300 K, some in PBEsol, crystals that were too anharmonic for this method or had imaginary modes came out at 0.3 to 4 times the measured value."}, "notes": ["The crystal is taken as perfectly ordered, and any mixing of its elements on one kind of site, as in a solid solution, would usually lower the conductivity, and greatly if their masses differ widely.", "An element's sites are numbered in the order in which the structure lists them.", "Wavevectors q are in the reciprocal axes of the conventional cell.", "The values leave out spin–orbit coupling.", "The remaining notes are on the crystal's structure and ground state.", "The ground state's two gaps alone don't show whether spin–orbit coupling has inverted the bands.", "With spin–orbit coupling a gap in r²SCAN+rVV10 is usually too narrow, unless the bands are inverted, so it needn't be nearer the real one than the gap without."], "caution": "Some of these results are doubtful; see the notes after them.", "values": {"conductivity_W_per_m_K": null}, "structure": {"cell": {"a": 6.475, "b": 7.171, "c": 7.162, "alpha": 60.03, "beta": 80.44, "gamma": 89.01}, "sites": [["Ba", "2i", 0.2334, 0.6599, 0.6715], ["Hf", "1a", 0, 0, 0], ["Hf", "1d", 0.5, 0, 0], ["Se", "2i", 0.2118, 0.148, 0.1935], ["Se", "2i", 0.2265, 0.6579, 0.1565], ["Se", "2i", 0.3099, 0.188, 0.6546]], "relaxed_in": "r²SCAN+rVV10", "starting_structure": "a calculated one from the Alexandria database"}, "ground_state": {"method": "r²SCAN+rVV10", "program": "dft", "energy_above_hull_meV_per_atom": 43, "magnetic_order": "none"}, "notes_on_the_results": {"notes": ["The conductivity isn't settled, since the fitted force constants give imaginary phonons, among them one of 7i cm⁻¹ at q = (0, 1/4, 0) (in the Brillouin zone of P-1), moving the atoms mostly along a, with 41% of its kinetic energy on Se (17% on Se2 and 12% on Se3), 40% on Hf (22% on Hf1 and 18% on Hf2) and 19% on Ba, which may be the fit's error or a real instability.", "With the imaginary modes simply left out, phono3py gives 0.57 W/(m K) at 300 K, as a mean over directions, with principal values from 0.31 to 1.0. That is by relaxation times and tunnelling, and without four-phonon scattering. It may be far off, and counts as no value. In our test in DFT, five real crystals with modes of up to 110i cm⁻¹ came out at 0.3 to 1.9 times their measured conductivities.", "In its harmonic spectrum, by frozen waves, a mode at Γ or on the zone's boundary is too soft, beside the calculation's noise, to be sure of its frequency or that it's real.", "The remaining notes are on the crystal's structure and ground state.", "The crystal lies 43 meV per atom above another structure of this formula, one from our own calculations in space group Pnma.", "In r²SCAN+rVV10, a gap as narrow as this crystal's is often half the real one, or less."]}, "run_times": {"this_property": ["Drawing of randomly displaced supercells: 1 s on 4 vCPUs (AMD EPYC).", "r²SCAN+rVV10 single point, 146 runs: from 13 s (30 atoms, 16 k-points) to 1.7 min (50 atoms, 50 k-points) on 16 vCPUs (AMD EPYC), summing to 83 min.", "phono3py, harmonic phonons, after a fit of force constants to given forces (10 atoms, 891 q-points): 1.9 min on 16 vCPUs (AMD EPYC).", "phono3py, phonon Boltzmann transport by relaxation times with three-phonon scattering, after a fit of force constants to given forces (10 atoms, 891 q-points): 8.7 min on 16 vCPUs (AMD EPYC).", "Together these used 25 vCPU-hours."]}}